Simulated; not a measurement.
{"formula": "Nb2MoO8", "space_group": "P1", "property": "point defect", "of": {"defect": "W on Nb's site", "site": ["Nb", "1a", 0, 0, 0]}, "method": {"name": "HSE06 supercell at one k-point, with the atoms held where r²SCAN left them after a search in PBEsol, and corrected for its size", "program": "VASP 6.6.1, with our DFT code for the band gap and the permittivities, and pydefect 0.10.1 for the correction"}, "notes": ["Charges from +1 to −1 were calculated, in a supercell of 88 atoms whose images lie 11.1 Å apart. There, at one mean-value k-point, away from Γ, VASP relaxed twelve defect structures with PBEsol, and then, with r²SCAN, the best at each charge that the defect held. A relaxation stops, often at its first step in the second functional, once it is predicted to gain under 4 meV more in the first or 8 meV in the second, and that gain is counted. One that runs out of steps may have up to 50 meV left. The size correction (after Kumagai and Oba) uses a static permittivity of 11 to 36 by axis. Of two sites it is on the one that is lowest at a charge of +1, by 0.02 eV in PBEsol. Its other charges were started only there, and on another site its levels may differ.", "Only the nearest neighbours are listed, so longer bonds may be left out.", "In such a compound of Mo and Nb, HSE06's gap may be too wide as well as too narrow, and the levels' depths err with it.", "Spin–orbit coupling is left out, though it is strong in the 5d shell of W, so any level or spin that involves that shell is less sure.", "The remaining notes are on the crystal's structure and ground state.", "The gap in r²SCAN is typically 20 to 30% too narrow, by our tests."], "caution": "Some of these results are doubtful; see the notes after them.", "values": {"host_band_gap_eV": 3.29, "stable_charges": [1, 0], "further_charges_may_be_stable": true, "transition_levels": [{"charges": "+1/0", "above_valence_band_eV": 2.88, "below_conduction_band_eV": 0.41}]}, "structure": {"cell": {"a": 3.855, "b": 3.982, "c": 10.274, "alpha": 89.59, "beta": 79.19, "gamma": 89.85}, "sites": [["Nb", "1a", 0, 0, 0], ["Nb", "1a", 0.3686, 0.1323, 0.2625], ["Mo", "1a", 0.2764, 0.1532, 0.6317], ["O", "1a", 0.1059, 0.0658, 0.8135], ["O", "1a", 0.238, 0.5828, 0.6315], ["O", "1a", 0.2877, 0.0742, 0.4492], ["O", "1a", 0.3681, 0.5784, 0.2603], ["O", "1a", 0.4761, 0.0607, 0.0486], ["O", "1a", 0.7226, 0.0939, 0.6315], ["O", "1a", 0.8936, 0.072, 0.2135], ["O", "1a", 0.9983, 0.5542, 0.0014]], "relaxed_in": "r²SCAN", "starting_structure": "a calculated one from the Alexandria database"}, "ground_state": {"method": "r²SCAN", "program": "our DFT code", "energy_above_hull_meV_per_atom": 14, "magnetic_order": "none"}, "notes_on_the_results": {"notes": ["VASP then ran HSE06 on three of the defect's structures and on the perfect cell, with the atoms held. Those are the states that were stable in r²SCAN or might become so, with any other spin that lay lowest in PBEsol but that neither of the two could hold, and the hybrid hasn't tested any other charge. The valence-band top is the perfect cell's highest level, moved by r²SCAN's step from its k-point to the true top, and the gap of 3.3 eV is HSE06's by our DFT code.", "As the Fermi level rises through the gap, the defect's charge goes from +1 to 0. (+1/0) lies 2.88 eV above the valence-band top and 0.41 eV below the conduction-band bottom. No negative state was found to be stable in the gap (but no starting structure put a second electron into the first one's distortion).", "Counting from the valence-band top, the study from r²SCAN's energies, in the same gap, has (+1/0) at 2.63 eV. That study's energy at a charge of 0 isn't plain r²SCAN's, whose self-interaction tends to spread a carrier. The trapped electron's energy is taken from its orbital, as calculated in the same structure without that carrier. Not all of that study's levels are settled.", "At a charge of +1, it has 6 O at 1.75 to 2.10 Å, where Nb had 6 O at 1.78 to 2.21 Å. At a charge of 0, with one unpaired electron and 53% of the atoms' spin on one Mo, it has 6 O at 1.75 to 2.12 Å, where Nb had 6 O at 1.78 to 2.21 Å.", "At a charge of 0, HSE06 leaves a force of 1.0 eV/Å, net of any in the perfect cell, on an atom, so that state might gain up to some tenths of an eV by relaxing. With self-interaction taken out, the study in r²SCAN traps an electron 0.67 eV from the conduction-band bottom, at a charge of 0. Methods can differ by half an eV or more on such a carrier, even on one structure.", "Where W has a partly filled d or f shell, its levels are less sure, since its structures and spins come from semilocal functionals, and a hybrid too can misplace such a shell. At a charge of −1 the extra electrons spread widely from each of the search's usual starting structures that settled in PBEsol, whose conduction band lies too low. So four distorted starting structures were relaxed again at a k-point where that band lies 0.17 eV higher. None gave a settled structure with those electrons localised in the gap. A DX centre isn't ruled out."], "on_the_method": {"known_error": "Twenty donors' levels were 0.13 eV from measured ones on average, but the eight deeper than 0.1 eV were 0.3 off and the worst 1.2."}}, "run_times": {"this_property": ["Our DFT code, r²SCAN single point (11 atoms, 60 k-points): 9 s on 4 vCPUs (AMD EPYC).", "Our DFT code, HSE06 single point with band energies (11 atoms, 60 k-points, bands at 4 k-points): 82 s on 16 vCPUs (AMD EPYC).", "Our DFT code, r²SCAN single point with band energies (11 atoms, 128 k-points, bands at 4 k-points): 18 s on 4 vCPUs (AMD EPYC).", "Our DFT code, r²SCAN DFPT Γ-point phonons, permittivity and Born charges with their ground state (11 atoms, 112 k-points, further k-points of its own for the field's response): 43 s on 16 vCPUs (AMD EPYC).", "pydefect, finite-size charge corrections, 20 runs: 2 to 5 s each on 4 vCPUs (AMD EPYC), summing to 68 s.", "Its runs, timed or not, include those on the perfect crystal, and the semilocal search for the defect's structures."]}}